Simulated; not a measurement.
{"material": "amorphous InGaZnO₄", "defect": "Al in place of In", "method": "These results are calculated by density functional theory, in the hybrid HSE06 unless a key names another functional. The film is modelled by 6 periodic cells, with no surface, which were chosen from 8 for a low energy and a wide gap. First the learned potential PET-MAD-S 1.6 quenched them from the melt at about 60 K/ps, with springs to keep hot anions from pairing. r²SCAN then aged each by keeping whichever of over 100 local disturbances lowered it, and r²SCAN+rVV10 relaxed it to zero stress. Plain r²SCAN then relaxed its atoms once more. Each site is a random In atom of a cell. The film only relaxes about the defect, and isn't melted or annealed with it, so an impurity that was there during growth may be bonded otherwise. Our plane-wave PAW DFT code relaxed each charge at fixed volume and spin, first in r²SCAN (500 eV) from distorted starts and from the neighbouring charges' structures, and then in HSE06 (450 eV) from the best of those, at the k-point (¼, ¼, ¼), with Γ too for the band edges. Spin–orbit coupling and zero-point motion are left out. Charged cells have Kumagai and Oba's correction, and vertical levels that of Gake et al., both in our own code, with the film's dielectric constants from perturbation theory in r²SCAN, at Γ in one to three of its cells.", "known_error": "In our tests, mostly on vacancies, H and main-group guests in oxides and nitrides, a site's thermodynamic level in HSE06 moved by 0.05 eV in VASP at the same structures (root mean square), by 0.2 in a cell four times as large, and by 0.2 with 60% more starts, which moved a mean of six sites by 0.1. Most hardly moved, and a few by 1 eV or more. Those starts moved HSE06's vertical levels by 0.4 eV, and formation energies in both HSE06 and r²SCAN by 0.2, apart from two sites in Si₃N₄. Where we compared them, HSE06's gaps of such cells lay from about 1.5 eV under measured ones (SiO₂ and AlN) to about 1 over (Nb₂O₅), so whether a level near an edge is in a real film's gap isn't settled.", "check_against_measurements": "In HSE06, eleven vertical levels in amorphous oxides were 0.9 eV from measured absorption, photoemission and detrapping energies (root mean square), which misses our bar of 0.6, though an absorption also has the attraction that these leave out. The error in a change was 1.2 eV, against 2.1 for predicting none. HSE06's thermodynamic levels in two silicate glasses failed against redox potentials in melts: under 80% of pairs were in order, and changes were worse than predicting none. A melt compensates each charge and these cells don't, and the errors follow the defect's charge, by about 1 eV for each unit.", "definitions": "A level is the Fermi level at which two relaxed charges are equal in energy, whatever barrier lies between them. A vertical level keeps the atoms of its first charge, and has no attraction between electron and hole. Each method's edges are its own highest filled and lowest empty levels of the same cell with nothing added. They can be tail states, and they and the film's own traps can lie on the miscoordinated atoms that a fast quench leaves. U is the level at which a charge gains an electron less that at which it loses one. It is given only at sites where every carrier is on or beside the defect, and the spin on the Al changes in both steps with no bond between anions made or broken, so its mean needn't be the difference of the mean levels. A carrier counts as spread if under about half of it lies in a sphere of 15 atoms' volume. So small a cell can't hold a shallow, hydrogen-like state. A state with no unpaired electron is spin-restricted. Each method has its own state of each charge, which is the lowest that it found, except that one with a spread carrier has to be 0.7 eV lower to count, and one with a carrier trapped elsewhere 0.5 eV. Charges that weren't tried can be lower, as the film itself can trap further carriers. A bond is any contact within 0.45 Å of the covalent radii's sum that no third atom bridges at over 80°. Formation energies have the Fermi level at the method's own valence edge, and exchange atoms with fcc Al and tetragonal In. They leave out what the glass itself gained, where undoing the defect shows a gain. If the Al held all the change, its formal valence would be the charge plus 3. An atom's spin or share is that in its Voronoi cell.", "charges_tried": ["+1", "0", "−1"], "site": "3 of 6", "place_angstrom": [7.76, 2.2, 4.61], "bonds_of_the_In_that_was_there_in_r2scan": "O at 2.08, O at 2.11, O at 2.14, O at 2.20, O at 2.28, O at 2.30 Å", "the_host_cells_atoms_by_number_of_bonds_in_r2scan": {"Ga": {"4": 9, "5": 6}, "In": {"5": 5, "6": 10}, "O": {"3": 24, "4": 36}, "Zn": {"4": 10, "5": 5}}, "structure_before_relaxing_made_from_the_r2scan_host": {"lattice_angstrom": [[11.193, -0.262, -0.136], [-0.263, 10.803, -0.078], [-0.131, -0.079, 10.673]], "positions_angstrom": {"Ga1": [0.13, 7.38, 0.63], "Ga2": [2.57, 9.74, 6.59], "Ga3": [3.86, 1.04, 4.49], "Ga4": [5.54, 6.13, 0.78], "Ga5": [6.96, 1.76, 7.5], "Ga6": [9.32, 9.32, 11.38], "Ga7": [7.17, 3.53, 2.09], "Ga8": [4.3, 9.15, 3.38], "Ga9": [9.48, 0.46, 6.67], "Ga10": [1.56, 3.1, 3.45], "Ga11": [9.74, 8.74, 3.86], "Ga12": [3.21, 8.13, 0.65], "Ga13": [6.94, 7.1, 3.56], "Ga14": [5.36, 2.3, 10.32], "Ga15": [8.97, 8.47, 6.85], "In16": [2.09, 1.77, 6.79], "In17": [4.68, 3.79, 7.03], "In18": [1.55, 6.71, 3.29], "In19": [4.29, 6.9, 5.77], "In20": [10.52, 3.91, 1.05], "In21": [4.56, 4.21, 3.6], "In22": [0.8, 10.43, 9.0], "In23": [10.08, 5.67, 8.34], "In24": [3.47, 1.12, 1.37], "In25": [7.38, 5.16, 6.05], "In26": [1.71, 4.87, 6.41], "In27": [4.36, 10.01, 8.98], "In28": [6.05, 9.75, 5.97], "In29": [10.47, 2.58, 8.89], "O30": [6.67, 5.79, 10.16], "O31": [5.87, 8.57, 9.52], "O32": [6.16, 5.68, 4.44], "O33": [0.9, 1.2, 2.87], "O34": [2.98, 0.22, 8.07], "O35": [9.38, 7.53, 10.98], "O36": [10.04, 7.03, 6.79], "O37": [8.85, 4.21, 4.88], "O38": [2.71, 8.86, 9.72], "O39": [5.22, -0.16, 4.45], "O40": [5.42, 5.82, 7.2], "O41": [2.51, 4.77, 2.8], "O42": [8.6, 4.72, 1.95], "O43": [3.66, 4.84, 5.39], "O44": [9.15, 9.92, 8.02], "O45": [8.77, 7.16, 3.83], "O46": [5.62, 4.69, 1.85], "O47": [3.22, 7.77, 4.12], "O48": [0.42, 6.83, 9.6], "O49": [-0.2, 3.56, 3.12], "O50": [3.35, 2.34, 3.22], "O51": [8.77, 1.85, 7.92], "O52": [-0.13, 6.12, 1.99], "O53": [9.45, 4.27, 9.84], "O54": [0.45, 5.91, 4.91], "O55": [8.03, 5.49, 7.95], "O56": [7.86, 10.2, 0.2], "O57": [9.86, 1.55, 5.19], "O58": [4.2, 8.91, 6.79], "O59": [9.37, 9.59, 5.44], "O60": [5.9, 2.95, 8.68], "O61": [3.92, 3.08, 0.32], "O62": [7.15, 2.77, 0.35], "O63": [11.04, 4.04, 7.35], "O64": [5.83, 8.32, 4.36], "O65": [7.58, 0.6, 5.98], "O66": [0.3, 1.29, 7.91], "O67": [6.65, 3.17, 6.26], "O68": [9.58, 9.92, 2.47], "O69": [3.78, 6.37, 0.36], "O70": [10.19, 1.86, 0.18], "O71": [6.25, 0.13, 8.1], "O72": [2.97, 10.47, 2.74], "O73": [1.63, 8.0, 1.54], "O74": [8.46, 1.89, 2.61], "O75": [1.28, 3.08, 5.32], "O76": [-0.26, 9.97, 10.75], "O77": [1.03, 9.05, 7.35], "O78": [1.89, 1.07, 10.51], "O79": [2.33, 6.77, 6.89], "O80": [4.07, 2.02, 6.03], "O81": [2.71, 3.54, 7.93], "O82": [0.37, 8.59, 4.12], "O83": [4.63, 8.82, 1.57], "O84": [7.16, 8.22, 7.02], "O85": [6.14, 2.79, 3.45], "O86": [6.78, 7.31, 1.72], "O87": [5.08, 0.62, 0.07], "O88": [1.14, 3.99, 0.0], "O89": [2.34, 0.1, 5.33], "Zn90": [9.83, 5.36, 3.58], "Zn91": [2.28, 2.82, 9.67], "Zn92": [7.39, 9.79, 8.87], "Zn93": [10.49, 3.36, 5.53], "Zn94": [0.44, 1.03, 1.0], "Zn95": [2.74, 4.76, 0.84], "Zn96": [8.29, 6.26, 0.84], "Zn97": [6.44, 6.92, 8.48], "Zn98": [6.34, 9.05, 0.74], "Zn99": [7.48, 4.16, 9.4], "Zn100": [1.2, 10.24, 3.52], "Zn101": [8.39, 1.27, 0.77], "Zn102": [10.22, 1.29, 3.25], "Zn103": [0.48, 7.66, 5.94], "Zn104": [1.86, 7.53, 8.55], "Al105": [7.76, 2.2, 4.61]}}, "gap_in_hse06_ev": 2.7, "gap_in_r2scan_ev": 1.5, "levels": [{"charges": "+1/0", "above_valence_edge_in_hse06_ev": 0.67, "below_conduction_edge_in_hse06_ev": 2.03, "above_valence_edge_in_r2scan_ev": -0.05, "notes_on_hse06": ["Here a carrier lies mainly on the film's atoms beyond the defect's first neighbours at charge +1, in a trap that the film has anyway or that the defect made."]}, {"charges": "0/−1", "above_valence_edge_in_hse06_ev": null, "below_conduction_edge_in_hse06_ev": null, "notes_on_hse06": ["Here there is no value, as a carrier is spread over the cell at charge −1."]}], "states_in_hse06": [{"charge": "+1", "unpaired_electrons": 1, "carriers": "some trapped elsewhere in the film", "lowest_of_the_charges_tried_at_fermi_levels": "below 0.67 eV", "formation_energy_in_r2scan_ev": -3.32, "correction_included_in_hse06_ev": 0.0, "bonds_of_the_added_Al": "O at 1.76, O at 1.83, O at 1.84, O at 1.85, O at 2.14 Å", "atoms_with_most_spin": [{"atom": "O80", "spin": 0.79, "from_the_added_atom_angstrom": 3.4, "bonds": "Ga at 1.90, In at 2.17, In at 2.34 Å"}, {"atom": "O75", "spin": 0.16, "from_the_added_atom_angstrom": 5.5, "bonds": "Ga at 1.84, In at 2.04, In at 2.08 Å"}], "other_minima": [{"uncorrected_energy_over_this_in_hse06_ev": 0.15, "unpaired_electrons": 1}, {"uncorrected_energy_over_this_in_hse06_ev": 0.43, "unpaired_electrons": 1}], "unpaired_electrons_tried_in_either_method": [1], "starts": {"HSE06": 3, "r²SCAN": 16}, "largest_force_ev_per_angstrom": 0.023, "relaxed_positions_of_atoms_that_moved_over_0.15_angstrom": {"Ga5": [7.09, 1.85, 7.49], "Ga7": [7.1, 3.72, 2.25], "Ga8": [4.29, 8.93, 3.19], "Ga9": [9.49, 0.35, 6.55], "Ga12": [3.15, 8.02, 0.5], "Ga13": [6.94, 7.33, 3.61], "Ga14": [5.48, 2.33, 10.41], "In16": [1.73, 1.74, 6.75], "In17": [4.61, 3.81, 7.2], "In21": [4.41, 4.26, 3.63], "In22": [1.03, 10.36, 9.17], "In24": [3.65, 1.08, 1.42], "In25": [7.22, 5.1, 6.03], "In28": [6.13, 9.86, 5.91], "In29": [10.49, 2.57, 9.15], "O32": [6.05, 6.07, 4.6], "O34": [3.14, 0.28, 8.08], "O36": [10.13, 7.12, 6.89], "O37": [8.84, 4.27, 5.1], "O39": [5.59, 0.6, 4.72], "O46": [5.55, 4.79, 1.96], "O47": [3.36, 7.55, 3.97], "O51": [8.93, 2.05, 7.8], "O57": [10.66, 1.42, 5.65], "O58": [4.26, 8.94, 6.56], "O60": [6.07, 2.97, 8.78], "O62": [7.13, 2.68, 0.71], "O64": [5.96, 8.85, 4.01], "O65": [7.77, 0.77, 5.87], "O66": [0.62, 1.43, 8.47], "O67": [6.48, 3.05, 6.21], "O70": [10.07, 1.85, 0.45], "O71": [6.35, 0.2, 7.99], "O72": [3.23, 10.47, 2.99], "O74": [8.27, 1.61, 3.25], "O75": [1.69, 3.1, 5.23], "O78": [1.99, 0.89, 10.78], "O80": [3.87, 2.21, 5.93], "O83": [4.54, 8.82, 1.37], "O84": [7.11, 8.19, 6.81], "O85": [6.15, 3.06, 3.66], "O88": [1.08, 3.79, 0.03], "Zn90": [9.9, 5.23, 3.79], "Zn91": [2.25, 2.58, 9.64], "Zn92": [7.45, 9.95, 8.95], "Zn93": [9.87, 3.16, 6.19], "Zn95": [2.73, 4.63, 0.75], "Zn101": [8.36, 1.21, 1.3], "Zn102": [10.17, 1.53, 3.68], "Al105": [6.97, 1.78, 4.55]}}, {"charge": "0", "unpaired_electrons": 0, "lowest_of_the_charges_tried_at_fermi_levels": "above 0.67 eV", "formation_energy_in_r2scan_ev": -3.37, "bonds_of_the_added_Al": "O at 1.78, O at 1.81, O at 1.85, O at 1.85, O at 2.11 Å", "unpaired_electrons_tried_in_either_method": [0], "starts": {"HSE06": 2, "r²SCAN": 8}, "largest_force_ev_per_angstrom": 0.009, "relaxed_positions_of_atoms_that_moved_over_0.15_angstrom": {"Ga7": [7.11, 3.67, 2.23], "Ga8": [4.3, 8.97, 3.19], "Ga12": [3.14, 8.02, 0.5], "Ga13": [6.94, 7.28, 3.56], "In21": [4.4, 4.26, 3.58], "In22": [1.02, 10.39, 9.14], "In24": [3.62, 1.1, 1.47], "In25": [7.31, 5.04, 5.98], "In28": [6.12, 9.84, 5.86], "O32": [6.09, 6.01, 4.57], "O34": [3.13, 0.21, 8.12], "O37": [8.97, 4.36, 5.03], "O39": [5.64, 0.51, 4.52], "O45": [8.78, 7.21, 3.67], "O47": [3.39, 7.54, 3.93], "O57": [10.53, 1.32, 5.49], "O58": [4.25, 8.93, 6.49], "O59": [9.26, 9.51, 5.34], "O60": [6.05, 2.94, 8.74], "O62": [7.12, 2.7, 0.64], "O64": [5.96, 8.79, 3.99], "O65": [7.73, 0.72, 5.84], "O66": [0.69, 1.47, 8.39], "O67": [6.59, 3.02, 6.15], "O70": [10.07, 1.83, 0.38], "O72": [3.22, 10.48, 3.0], "O74": [8.22, 1.64, 3.14], "O78": [2.0, 0.92, 10.76], "O83": [4.53, 8.83, 1.36], "O84": [7.08, 8.16, 6.79], "O85": [6.14, 3.05, 3.64], "O88": [1.07, 3.81, 0.01], "Zn91": [2.23, 2.62, 9.64], "Zn93": [10.32, 3.22, 5.7], "Zn95": [2.7, 4.63, 0.75], "Zn101": [8.33, 1.22, 1.2], "Zn102": [10.13, 1.35, 3.54], "Al105": [6.97, 1.75, 4.5]}}, {"charge": "−1", "unpaired_electrons": 1, "carriers": "some spread over the cell", "bonds_of_the_added_Al": "O at 1.78, O at 1.81, O at 1.85, O at 1.85, O at 2.09 Å", "atoms_with_most_spin": [{"atom": "In24", "spin": 0.04, "from_the_added_atom_angstrom": 4.6, "bonds": "O at 2.04, O at 2.14, O at 2.16, O at 2.17, O at 2.31 Å"}], "unpaired_electrons_tried_in_either_method": [1], "starts": {"HSE06": 2, "r²SCAN": 14}, "largest_force_ev_per_angstrom": 0.021, "relaxed_positions_of_atoms_that_moved_over_0.15_angstrom": {"Ga7": [7.1, 3.68, 2.22], "Ga8": [4.3, 8.96, 3.19], "Ga12": [3.14, 8.02, 0.5], "Ga13": [6.95, 7.28, 3.55], "In21": [4.4, 4.26, 3.58], "In22": [1.02, 10.39, 9.13], "In24": [3.64, 1.1, 1.46], "In25": [7.31, 5.03, 5.97], "In28": [6.13, 9.84, 5.86], "O32": [6.1, 6.01, 4.56], "O37": [8.97, 4.35, 5.02], "O39": [5.65, 0.52, 4.52], "O45": [8.78, 7.2, 3.68], "O47": [3.4, 7.53, 3.93], "O57": [10.53, 1.31, 5.48], "O58": [4.26, 8.93, 6.49], "O59": [9.27, 9.51, 5.35], "O60": [6.06, 2.93, 8.72], "O62": [7.12, 2.71, 0.63], "O64": [5.97, 8.79, 3.98], "O65": [7.74, 0.72, 5.83], "O66": [0.67, 1.46, 8.38], "O67": [6.6, 3.01, 6.13], "O70": [10.07, 1.83, 0.38], "O71": [6.33, 0.15, 7.96], "O72": [3.23, 10.48, 3.0], "O74": [8.22, 1.64, 3.14], "O78": [2.01, 0.92, 10.76], "O83": [4.53, 8.82, 1.36], "O84": [7.09, 8.15, 6.78], "O85": [6.14, 3.05, 3.62], "O88": [1.07, 3.81, 0.01], "Zn91": [2.23, 2.62, 9.63], "Zn93": [10.33, 3.22, 5.68], "Zn95": [2.7, 4.63, 0.75], "Zn101": [8.33, 1.23, 1.2], "Zn102": [10.12, 1.33, 3.54], "Al105": [6.97, 1.76, 4.5]}}]}